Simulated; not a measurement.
{"formula": "BaMg2PtGa", "space_group": "I4mm", "property": "optical response and colour of a metal", "method": {"name": "r²SCAN", "program": "dft", "known_error": "In our tests on 21 metals, its reflectance near 633 nm missed the measured one by 4 percentage points in the median, but by 19 to 28 in copper, TiN and AuAl₂, and in an earlier test by 38 in VN."}, "notes": ["The spectrum is that of independent particles, without local fields or spin–orbit coupling. The free electrons' damping isn't calculated, but taken as 0.1 eV. The transitions between bands are smeared by 0.1 eV, and their lifetimes, which would smooth peaks and dips, are left out.", "A reflectance is a flat surface's at normal incidence, and the colour is that of its mirror reflection in daylight. They and ε are means over polarisations. The film is free-standing and has that mean ε, and the sunlight is AM1.5G. The sphere is far smaller than the wavelength, and a value for a range is a mean over photon energy.", "The lowest plasmon is taken as the first energy at which ε₁ rises through zero with an ε₂ under 2, or under 5 if that zero is sharp. The strongest peak of energy loss can lie far higher. Over 8 eV ε₁ often grazes zero, so the plasmon can be many eV wide, and another zero could have counted. Its energy hasn't been tested against measurement."], "values": {"unscreened_plasma_energy_of_free_electrons_eV": 4.37, "least_unscreened_plasma_energy_over_polarisations_eV": 4.21, "polarisation_of_plasmon_and_onset": "along c", "lowest_plasmon_eV": 10.0, "interband_onset_eV": null, "reflectance_percent": {"450 nm": 52, "550 nm": 58, "633 nm": 66, "650 nm": 68}, "permittivity_at_633_nm": {"ε1": -9.9, "ε2": 11}, "interband_ε2": {"0.5 eV": 68, "0.75 eV": 46, "1 eV": 28, "1.25 eV": 25, "1.5 eV": 22, "2 eV": 11, "3 eV": 8.2, "5 eV": 4.9}, "plasmonic_quality_−ε1/ε2_at_633_nm": 0.87, "colour_CIELAB": {"L*": 82, "a*": 3, "b*": 7, "C*": 7}, "sunlight_absorbed_by_an_opaque_piece_percent": 35, "daylight_through_a_10_nm_film_percent": 37, "width_of_hyperbolic_range_eV": 0.0, "absorption_of_a_small_sphere_in_water_um2_per_um3": {"400 to 700 nm": 25, "700 to 1350 nm": 5.4}, "mean_interband_ε2_from_800_to_2500_nm": 35}, "structure": {"cell": {"a": 4.564, "c": 11.682}, "sites": [["Ba", "2a", 0, 0, 0], ["Mg", "4b", 0, 0.5, 0.2431], ["Pt", "2a", 0, 0, 0.6111], ["Ga", "2a", 0, 0, 0.3923]], "relaxed_in": "r²SCAN", "starting_structure": "a calculated one from the Open Quantum Materials Database"}, "ground_state": {"method": "r²SCAN", "program": "dft", "energy_above_hull_meV_per_atom": 76, "magnetic_order": "none"}, "notes_on_the_results": {"notes": ["The free electrons' plasma energy is 4.37 eV (4.2 across c and 4.7 along c). The plasmon is given for light polarised along c, where the crystal conducts best. With the transitions between bands, the lowest plasmon lies at 10.00 eV, where that polarisation's ε₁ rises through zero and ε₂, with the free electrons' part, is 1.0.", "Up to 8 eV, the mean ε₂ of the transitions between bands has a local peak of 4.8 at 4.9 eV. For light polarised along c, the ε₂ of the transitions between bands is already over 1 at 0.3 eV, the lowest energy that is looked at, so no onset is given. A clear window, in which it stays under 1 just above the plasmon, is looked for only where the plasmon lies under 5 eV.", "At 633 nm, by axis, ε is −7.1 + 12i across c and −16 + 9.5i along c. Depending on the polarisation, it reflects 60% across c and 79% along c, a contrast of 18 points by the unrounded values.", "Between 0.5 and 5 eV, a small sphere of it in water absorbs with its most prominent peak at 4.28 eV, where its cross-section for each volume is 99 μm² per μm³ and ε is −3.2 + 2.7i for the polarisation that absorbs most. The sphere's plasmon needs ε₁ near −3.5 and a small ε₂.", "From 4.41 eV to 4.60 eV, ε₁ is negative for one polarisation and positive for another. But to count as hyperbolic it has to be larger in size than ε₂ in both, and no such range is 0.05 eV wide. Within that stretch it comes nearest at 4.52 eV, where ε is 0.12 + 5.1i across c and −1.9 + 3.0i along c."]}, "run_times": {"this_property": ["r²SCAN single point with independent-particle optics (5 atoms, 512 k-points, 77 bands, k·p interpolation between the k-points): 45 s on 4 vCPUs (AMD EPYC)."]}}